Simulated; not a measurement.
{"formula": "Cr3Mn5", "space_group": "Cmmm", "property": "relaxed structure and formation energy", "method": {"name": "r²SCAN", "program": "dft", "known_error": "On magnetic metals in our tests, it missed measured formation enthalpies by 0.08 eV per atom and volumes by 2% on average. Its competing phases and elements may have used any of our builds. Put on one zero, their energies agreed within 0.13 meV per atom in nine of ten, but about one magnetic run in fifty ended in another state."}, "notes": ["A learned potential took the relaxation's first steps, and DFT finished it. No distortion of lower symmetry was looked for, except any that an order of spins or orbitals brings, so the crystal may be unstable against one.", "The hull is built from a list of measured and predicted phases of these elements, in the same method. Most of those were relaxed by a learned potential and then loosely by DFT, which in a few left the potential's cell as it was.", "In our tests the cohesive energies of 22 transition metals missed by 0.4 eV per atom on average, and a compound carries its elements' errors in proportion.", "The states at the Fermi level are averaged over about 0.1 eV.", "A label such as Cr1 counts that element's sites, in the structure's order.", "The formation energy is relative to antiferromagnetic bcc Cr and antiferromagnetic δ-Mn (lower in r²SCAN than its usual form).", "Our list of phases has no other structure of this formula, so none was compared.", "r²SCAN puts the magnetic metals Cr, Fe and Co too low in energy beside many of their compounds, so one that has been made can seem unstable, most of all where that element is among its competing phases. In our tests, the formation energies of CoSb, Co₂P, Zr₂Co, HfCo₂, FeGe, FeSi and Cr₃Si lay about 0.1 to 0.2 eV per atom above measured ones, but those of Pt's alloys with Cr or Fe (CrPt₃, FePt, FePt₃ and Fe₃Pt) lay about as far below.", "r²SCAN can give a metal moments that are too large, or that the real one lacks, and can choose the wrong order.", "r²SCAN's large moments on Cr or Mn made several metals' volumes over 5% too large in our tests."], "caution": "Some of these results are doubtful; see the notes after them.", "structure": {"cell": {"a": 6.038, "b": 8.736, "c": 4.364}, "sites": [["Cr", "2a", 0, 0, 0], ["Cr", "4j", 0, 0.2471, 0.5], ["Mn", "2b", 0.5, 0, 0], ["Mn", "4e", 0.25, 0.25, 0], ["Mn", "4h", 0.2511, 0, 0.5]], "relaxed_in": "r²SCAN", "before_relaxation": {"source": "a calculated one from the Alexandria database", "space_group": "Cmmm", "cell": {"a": 5.675, "b": 7.97, "c": 3.967}, "sites": [["Cr", "2a", 0, 0, 0], ["Cr", "4j", 0, 0.2617, 0.5], ["Mn", "2b", 0.5, 0, 0], ["Mn", "4e", 0.25, 0.25, 0], ["Mn", "4h", 0.2394, 0, 0.5]]}}, "values": {"formation_energy_eV_per_atom": 0.017, "energy_above_hull_meV_per_atom": 17, "cohesive_energy_eV_per_atom": 3.31, "band_gap_eV": 0.0, "states_at_fermi_level_per_eV_per_atom": 0.52, "unenhanced_sommerfeld_coefficient_mJ_per_K2_per_mol_of_atoms": 1.22, "density_g_per_cm3": 6.21, "volume_Å3_per_atom": 14.39, "magnetic_order": "ferrimagnetic", "kind_of_order_is_decided_in_this_method": false, "net_moment_μB_per_formula_unit": 1.35, "dimensions_of_bonding": 3, "is_polar": false, "nearest_neighbours_Å": {"Cr–Mn": 2.64, "Mn–Mn": 2.65}, "neighbours": {"Cr1": "10 Mn (4 at 2.65, 4 at 2.66 and 2 at 3.02 Å) and 4 Cr at 3.07 Å", "Cr2": "10 Mn (8 at 2.64 to 2.67 and 2 at 3.11 Å) and 4 Cr (2 at 3.02 and 2 at 3.07 Å)", "Mn1": "8 Mn at 2.65 Å and 6 Cr (2 at 3.02 and 4 at 3.11 Å)", "Mn2": "6 Cr at 2.65 Å and 8 Mn (2 at 2.65, 2 at 3.02 and 4 at 3.09 Å)", "Mn3": "6 Cr (2 at 2.64, 2 at 2.66 and 2 at 2.67 Å) and 8 Mn (2 at 2.65 and 6 at 3.01 to 3.09 Å)"}, "lowest_mixture_of_other_formulas": [{"formula": "Mn", "share_of_atoms": 0.625}, {"formula": "Cr", "share_of_atoms": 0.375}], "energy_above_that_mixture_meV_per_atom": 17}, "notes_on_the_results": {"notes": ["The magnetic order is undecided, since the lowest states are too close to rank with confidence."]}, "run_times": {"relaxation_and_ground_state": ["The learned potential PET-OMat, first guess at the structure, which DFT may not use (8 atoms): 12 s on 4 vCPUs (AMD EPYC).", "r²SCAN single point (8 atoms, 96 k-points, spin-polarised): 3.1 min on 4 vCPUs (Intel Xeon).", "r²SCAN single point (8 atoms, 490 k-points, spin-polarised, light settings): 33 s on 16 vCPUs (AMD EPYC).", "r²SCAN relaxation, 11 runs (spin-polarised): from 12 s (8 atoms, 420 k-points, 9 steps) to 2.2 min (16 atoms, 245 k-points, 12 steps) on 16 vCPUs, summing to 7.5 min.", "r²SCAN single point, 44 runs (8 atoms, spin-polarised, light settings): from 23 s to 2.0 min (both of those: 420 k-points) on 4 vCPUs (Intel Xeon), summing to 28 min.", "r²SCAN single point, 37 runs (spin-polarised): from 6 s (8 atoms, 420 k-points, light settings) to 44 s (16 atoms, 256 k-points, light settings) on 16 vCPUs, summing to 11 min.", "r²SCAN single point, with its SCF unconverged (8 atoms, 490 k-points, spin-polarised, light settings): 7.8 min on 4 vCPUs (Intel Xeon).", "r²SCAN single point with band energies (8 atoms, 768 k-points, bands at 346 k-points, spin-polarised): 13 s on 16 vCPUs (AMD EPYC).", "Together these used 7.8 vCPU-hours."]}}